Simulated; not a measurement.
{"formula": "CrVO4", "space_group": "P2_1", "property": "magnetic ground state among collinear orders", "method": {"name": "r²SCAN+U (U = 1 eV on Cr and 1 eV on V)", "program": "dft", "known_error": "On oxides and halides with a U in our tests, it told rightly whether a magnet has a net moment or is an antiferromagnet in 158 of 184, missed measured ordered moments by 0.3 μB on average, and gave an order to 10 of 11 that really have none. Its competing phases and elements may have used any of our builds. Put on one zero, their energies agreed within 0.13 meV per atom in nine of ten, but about one magnetic run in fifty ended in another state."}, "notes": ["The moments are spins alone, and a site's is that within a sphere whose radius is about 0.4 of its atom's shortest bond.", "A label such as O1 counts that element's sites, in the structure's order.", "In our tests on oxides, the gap in r²SCAN with a U missed measured ones by 0.5 eV on average, and was about as often too wide as too narrow."], "caution": "Some of these results are doubtful; see the notes after them.", "values": {"magnetic_order": "ferromagnetic", "kind_of_order_is_decided_in_this_method": true, "net_moment_μB_per_formula_unit": 3.0, "magnetisation_T": 0.59, "site_moments_μB": {"Cr": 2.36, "V": 0.17, "O1": -0.03, "O2": -0.03, "O4": -0.03}, "list_of_orders_from_another_structure_or_filling": [{"order": "parallel spins", "energy_meV_per_magnetic_atom": 0}, {"order": "spins opposed in none of the Cr–Cr pairs at 3.51 Å and 3/4 at 5.36 Å", "energy_meV_per_magnetic_atom": 11.3}, {"order": "spins opposed in half of the Cr–Cr pairs at 3.51 Å and 3/4 at 5.36 Å", "energy_meV_per_magnetic_atom": 23}, {"order": "spins opposed in half of the Cr–Cr pairs at 3.51 Å and 1/4 at 5.36 Å", "energy_meV_per_magnetic_atom": 24}, {"order": "spins opposed in all of the Cr–Cr pairs at 3.51 Å and 1/4 at 5.36 Å", "energy_meV_per_magnetic_atom": 41}]}, "measured": ["Measured on CrVO4 (Cmcm): ordered moment 2.1 μB (for Cr, 4.2 K).", "Measured on CrVO4 (CrVO4 type, Cmcm): ordered moment 2.1 μB (for Cr, neutron diffraction)."], "structure": {"cell": {"a": 5.339, "b": 4.575, "c": 5.394, "beta": 114.93}, "sites": [["Cr", "2a", 0.0006, 0, 0.25], ["V", "2a", 0.4757, 0.4477, 0.2393], ["O", "2a", 0.1694, 0.6849, 0.1179], ["O", "2a", 0.1693, 0.8158, 0.614], ["O", "2a", 0.3548, 0.1961, 0.4116], ["O", "2a", 0.357, 0.2933, 0.9186]], "relaxed_in": "r²SCAN+U (U = 1 eV on Cr and 1 eV on V)", "starting_structure": "a calculated one from the Alexandria database"}, "ground_state": {"method": "r²SCAN+U", "program": "dft", "energy_above_hull_meV_per_atom": 37}, "notes_on_the_results": {"notes": ["By their coarse meshes of k-points, the list's energies can be several meV off.", "The runs in the list of orders had another structure, spin state or filling of the orbitals than the ground state, so their energies don't measure the coupling of its spins.", "The crystal's relaxation began in space group P2_1/c with 12 atoms in the primitive cell, and didn't keep that symmetry.", "The crystal lies 37 meV per atom above another structure of this formula, a measured one (COD 1537316) in space group Cmcm.", "The pairs that O bridges at over 140° are Cr–O–V at 3.60 Å (140°).", "This is the lowest state found from 19 collinear starts. The list's distances and energies, per Cr, are from rougher runs with fewer k-points, on the structure to which parallel spins first relaxed. With the two compared states relaxed and with the full k-points, the best other state of short period (spins opposed in all of the pairs at 3.51 Å and half at 5.36 Å) lies 14.2 meV per Cr higher. An order that turns over less often, as with two layers up and two down, or unevenly, as with one spin in four, lies closer to parallel spins, at +7.0 meV per Cr with the full k-points, but isn't counted as the best other state. The gap depends on the magnetic order: on the k-points of the final runs in r²SCAN+U, an order with opposed spins at +14.2 meV per Cr has a gap about 0.5 eV wider than the given order's. The list leaves out further states, from +25 up. In the list, the state at 0 is a metal.", "Parallel spins gain 90 meV per Cr by a distortion that changes the crystal's symmetry, to which an opposed order led, and the comparison allows for that."]}}